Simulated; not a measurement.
{"formula": "In4Te3", "space_group": "Pnnm", "property": "relaxed structure and ground state", "method": {"name": "r²SCAN+D4", "program": "dft", "in_general": "The crystal is relaxed with density functional theory in a plane-wave PAW code, using r²SCAN+D4, with spin. That is r²SCAN, a meta-GGA functional, with the D4 correction for dispersion forces. DFT starts from a learned potential's guess (PET-MAD or PET-OMat) where that lies near the starting structure, and from the starting structure too where the guess goes far. A few collinear magnetic orders are tried wherever a moment survives, and the relaxation keeps the starting symmetry unless such an order lowers it. All this is at 0 K, for perfectly ordered crystals, without zero-point energy, spin–orbit coupling or a Hubbard U. D4 adds an attraction between pairs of atoms, whose strength goes by their elements, their numbers of neighbours and their estimated charges, and a term for triples. For many elements the pairs' strength can change abruptly with the number of neighbours, which put steps of up to 40 meV per atom in the energies of their measured crystals as we scaled the cells. Such steps turned up with Be, Na, Mg, K, Ca, Cr, Mn, Fe, Co, Ni, Rb, Sr, Tc, Ru, Pd, In, Sn, Cs, Ba, Eu, Re, Os, Tl and Pb, though seldom with some of them. Smaller ones, of up to about 7 meV per atom, also turned up with some of the other elements, most often Mo and W.", "caveats": ["Spin–orbit coupling, which is left out, may narrow or close this gap. In our tests on 257 tellurides, pooled over methods from PBE and r²SCAN to hybrids and G₀W₀, it took 0.2 eV off the gap in the median, and up to 0.6."]}, "notes": ["The dispersion term of r²SCAN+D4 can change abruptly with an atom's number of neighbours. As we scaled measured crystals' cells, this put steps of up to 8 meV per atom in the energies of some with In. We didn't check this crystal or its elements' references for such a step. One could make its cell and energy wrong."], "values": {"volume_Å3_per_atom": 32.51, "density_g_per_cm3": 6.14, "formation_energy_eV_per_atom": -0.388, "band_gap_eV": 0.35, "least_direct_gap_eV": 0.35, "magnetic_order": "none"}, "structure": {"cell": {"a": 12.884, "b": 15.871, "c": 4.452}, "sites": [["In", "4g", 0.0263, 0.1861, 0], ["In", "4g", 0.1075, 0.4293, 0], ["In", "4g", 0.1454, 0.0393, 0], ["In", "4g", 0.1549, 0.715, 0], ["Te", "4g", 0.3526, 0.4268, 0], ["Te", "4g", 0.3589, 0.0975, 0], ["Te", "4g", 0.3619, 0.776, 0]], "relaxed_in": "r²SCAN+D4", "starting_structure": "a measured one from the Crystallography Open Database", "before_relaxation": {"space_group": "Pnnm", "cell": {"a": 12.756, "b": 15.63, "c": 4.441}, "sites": [["In", "4g", 0.0248, 0.1831, 0], ["In", "4g", 0.1019, 0.4276, 0], ["In", "4g", 0.1459, 0.036, 0], ["In", "4g", 0.1551, 0.7154, 0], ["Te", "4g", 0.3519, 0.4223, 0], ["Te", "4g", 0.3605, 0.0965, 0], ["Te", "4g", 0.3626, 0.7739, 0]]}}, "measured": ["Measured at an unlisted temperature: a = 12.756 Å, b = 15.630 Å and c = 4.441 Å (Hogg and Sutherland, Acta Crystallographica B 29, 2483, 1973; COD 2106339). The relaxed volume is 2.8% larger. In the measured cell, the relaxed fractional coordinates put every atom within 0.08 Å of its measured place."], "notes_on_the_results": {"notes": ["Relaxed In₄Te₃: space group Pnnm, 28 atoms in the primitive cell, 32.51 Å³ per atom, 6.14 g/cm³", "Neighbours: In1 has 2 In at 2.79 and 2.81 Å and 4 Te (2 at 3.01 and 2 at 3.63 Å) [InTe₄, flat, with angles of 76, 94, 95 and 169°]. In2 has 5 Te (1 at 3.16, 2 at 3.32 and 2 at 3.50 Å) and 1 In at 3.56 Å [2 more Te at 3.92 Å]. In3 and In4 have 1 In at 2.79 to 2.81 Å and 3 Te at 2.84 to 2.91 Å [InTe₃, with angles of 100, 101, 103 and 106°]. Te1 has 5 In (2 at 2.85, 1 at 3.16 and 2 at 3.63 Å). Te2 has 5 In (1 at 2.90, 2 at 2.91 and 2 at 3.50 Å). Te3 has 5 In (1 at 2.84, 2 at 3.01 and 2 at 3.32 Å).", "DFT ends in this structure both from the starting structure and from a learned potential's guess.", "Formation energy: −0.388 eV per atom, from fcc In (space group Fm-3m, not its usual form) and trigonal Te (space group P3_121).", "Magnetism: no moments survive from a start with parallel spins.", "Band gap (r²SCAN+D4): 0.35 eV, direct, at Γ. Spin–orbit coupling, which is left out, may narrow or close this gap. In our tests on 257 tellurides, pooled over methods from PBE and r²SCAN to hybrids and G₀W₀, it took 0.2 eV off the gap in the median, and up to 0.6."]}, "run_times": {"this_calculation": ["The learned potential PET-MAD, first guess at the structure, which DFT may not use (28 atoms): 17 s on 4 vCPUs (AMD EPYC).", "r²SCAN+D4 single point, 4 runs (28 atoms, 12 k-points): from 16 s (light settings) to 76 s (spin-polarised) on 4 vCPUs (AMD EPYC), summing to 3.3 min.", "r²SCAN+D4 relaxation, 5 runs (28 atoms): from 19 s (60 k-points, 3 steps) to 58 s (24 k-points, 9 steps) on 16 vCPUs, summing to 3.0 min.", "r²SCAN+D4 single point with band energies, 2 runs (28 atoms, 24 k-points): 16 s (bands at 4 k-points) and 59 s (bands at 66 k-points) on 16 vCPUs (AMD EPYC).", "Together these used 82 vCPU-minutes."]}}